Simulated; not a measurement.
{"formula": "CaTi4Ir5", "space_group": "P4/mmm", "property": "Mössbauer parameters", "of": {"nucleus": "193Ir"}, "method": {"name": "r²SCAN", "program": "dft", "known_error": "These runs use's own PAW data, which differ from the ground state's."}, "notes": ["Spin–orbit coupling is left out, which can move the gradients at and beside Ir. In our tests it moved some heavy elements' by next to nothing, and Bi's in Bi₂Se₃ by over half."], "values": {"sites": {"Ir1": {"isomer_shift_mm_per_s": 1.19, "quadrupole_splitting_mm_per_s": -0.19, "Vzz_1e21_V_per_m2": -1.22, "asymmetry": 0, "Vzz_axis": "along c"}, "Ir2": {"isomer_shift_mm_per_s": 1.51, "quadrupole_splitting_mm_per_s": 1.93, "Vzz_1e21_V_per_m2": 12.5, "asymmetry": 0, "Vzz_axis": "along c"}, "Ir3": {"isomer_shift_mm_per_s": 1.19, "quadrupole_splitting_mm_per_s": 0.16, "Vzz_1e21_V_per_m2": 1.01, "asymmetry": 0, "Vzz_axis": "along c"}}, "mean_isomer_shift_mm_per_s": 1.32}, "structure": {"cell": {"a": 3.005, "c": 17.485}, "sites": [["Ca", "1a", 0, 0, 0], ["Ti", "2g", 0, 0, 0.21], ["Ti", "2g", 0, 0, 0.4037], ["Ir", "1d", 0.5, 0.5, 0.5], ["Ir", "2h", 0.5, 0.5, 0.1283], ["Ir", "2h", 0.5, 0.5, 0.3106]], "relaxed_in": "r²SCAN", "starting_structure": "a calculated one from the Alexandria database"}, "ground_state": {"method": "r²SCAN", "program": "dft", "energy_above_hull_meV_per_atom": 22, "magnetic_order": "none"}, "notes_on_the_results": {"notes": ["The parameters are for atoms at rest. Velocities are for the γ ray of 73 keV. The splitting has the sign of eQVzz, for the ground level's tabulated quadrupole moment Q of +751 mb (Stone, IAEA, INDC(NDS)-0833, 2021). A site's number counts its element's sites in the structure's order.", "By Löwdin's projections in the DFT code, Ir1's d orbitals hold 8.00 electrons, and dxy + dx²−y² − (dxz + dyz)/2 − dz² is −0.09, with z along the axis of Vzz; Ir2's d orbitals hold 8.04 electrons, and dxy + dx²−y² − (dxz + dyz)/2 − dz² is −0.17, with z along the axis of Vzz; Ir3's d orbitals hold 8.01 electrons, and dxy + dx²−y² − (dxz + dyz)/2 − dz² is −0.10, with z along the axis of Vzz. These counts move charge from anions to cations, so they compare only between sites with like neighbours, and to about 0.03 electron. A positive imbalance makes Vzz more positive, but uneven p orbitals, which aren't counted, often outweigh it.", "The isomer shift is against Ir metal, from the density at the nucleus by a straight line that is fitted to the measured shifts of 7 sites. So few sites make the known error itself unsure, and five of them are complex ions, which we calculated in salts of our own choice."]}, "run_times": {"this_property": ["r²SCAN single point with electric field gradients (10 atoms, 2,646 k-points): 3.8 min on 4 vCPUs (Intel Xeon).", "r²SCAN single point with electric field gradients on a coarser k-mesh as a check (10 atoms, 1,350 k-points): 46 s on 4 vCPUs (Intel Xeon).", "r²SCAN single point (10 atoms, 512 k-points): 27 s on 4 vCPUs (AMD EPYC).", "Together these used 20 vCPU-minutes."]}}